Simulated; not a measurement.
{"formula": "CsCu2Cl3", "space_group": "Cmcm", "property": "infrared spectrum", "method": {"name": "r²SCAN+rVV10, from the harmonic vibrations at Γ and the Born charges, with the response to a field in r²SCAN", "program": "dft", "known_error": "In our tests of r²SCAN on 200 measured infrared and Raman lines of 41 crystals, half of the frequencies were within 1.6% and nine in ten within 7%, soft ones worst, but no intensity was compared with a measurement."}, "notes": ["By symmetry, the optical modes are 5Ag + 6B1g + 3B2g + 4B3g, seen in Raman spectra alone; 4B1u + 5B2u + 4B3u, seen in infrared spectra alone; and 2Au, seen in neither.", "Only a few kinds of bond are examined in naming a mode's motion, so it may also stretch others.", "The lines are at their harmonic, transverse frequencies, and a negative one is imaginary. Stability away from Γ wasn't calculated. Intensities are areas, averaged over directions and for a mole of the formula as it's written. A relative one has the largest as 100, and is null where symmetry forbids the line. Brackets give the direction of the field that is absorbed. Only the main shares of the kinetic energy are given.", "The remaining notes are on the crystal's structure and ground state.", "A real form can lie above another if it is made at high pressure or temperature. DFT can also misrank two forms, as r²SCAN puts rutile above anatase, and hcp Co above bcc.", "r²SCAN binds monovalent Cu in halides too weakly against divalent Cu and the metal, by 0.3 to 0.5 eV for each Cu atom in our tests against measurement. So it makes the real CuCl, CuBr and CuI unstable, and halides with less Cu too stable.", "r²SCAN+rVV10 puts Cu's and Ag's filled d levels too high, so such a compound's gap is typically 1 to 2 eV too narrow, and can close."], "caution": "Some of these results are doubtful; see the notes after them.", "values": {"infrared_active_lines": 13, "strongest_line_cm-1": null, "as_calculated_for_the_unstable_structure": {"strongest_line_cm-1": 91, "its_intensity_km_per_mol": 71.5, "total_intensity_km_per_mol": 388, "highest_polar_longitudinal_frequency_cm-1": 290, "lines": [{"frequency_cm-1": -32, "symmetry": "B1u (∥ c)", "relative_intensity": 39, "raman_active": false, "kinetic_energy": "Cu 83%"}, {"frequency_cm-1": 12, "symmetry": "B2g", "relative_intensity": null, "raman_active": true, "kinetic_energy": "Cu 100%"}, {"frequency_cm-1": 21, "symmetry": "B1g", "relative_intensity": null, "raman_active": true, "kinetic_energy": "Cu 61%, Cl 25%"}, {"frequency_cm-1": 31, "symmetry": "Ag", "relative_intensity": null, "raman_active": true, "kinetic_energy": "Cs 54%, Cu 33%"}, {"frequency_cm-1": 36, "symmetry": "B3g", "relative_intensity": null, "raman_active": true, "kinetic_energy": "Cu 81%"}, {"frequency_cm-1": 47, "symmetry": "B3u (∥ a)", "relative_intensity": 4, "raman_active": false, "kinetic_energy": "Cu 44%, Cl 28%, Cs 27%"}, {"frequency_cm-1": 51, "symmetry": "Au", "relative_intensity": null, "raman_active": false, "kinetic_energy": "Cu 94%"}, {"frequency_cm-1": 55, "symmetry": "B2u (∥ b)", "relative_intensity": 27, "raman_active": false, "kinetic_energy": "Cs 62%, Cu 22%, Cl 16%"}, {"frequency_cm-1": 58, "symmetry": "Ag", "relative_intensity": null, "raman_active": true, "kinetic_energy": "Cu 44%, Cs 40%, Cl 16%"}, {"frequency_cm-1": 61, "symmetry": "B1g", "relative_intensity": null, "raman_active": true, "kinetic_energy": "Cu 49%, Cs 40%"}, {"frequency_cm-1": 65, "symmetry": "B3g", "relative_intensity": null, "raman_active": true, "kinetic_energy": "Cs 93%"}, {"frequency_cm-1": 67, "symmetry": "B2u (∥ b)", "relative_intensity": 2, "raman_active": false, "kinetic_energy": "Cu 58%, Cl 41%"}, {"frequency_cm-1": 72, "symmetry": "B1g", "relative_intensity": null, "raman_active": true, "kinetic_energy": "Cl 39%, Cs 33%, Cu 28%"}, {"frequency_cm-1": 75, "symmetry": "B2g", "relative_intensity": null, "raman_active": true, "kinetic_energy": "Cu 68%, Cl 32%"}, {"frequency_cm-1": 82, "symmetry": "B1g", "relative_intensity": null, "raman_active": true, "kinetic_energy": "Cl 66%, Cu 21%"}, {"frequency_cm-1": 83, "symmetry": "B1u (∥ c)", "relative_intensity": 19, "raman_active": false, "kinetic_energy": "Cs 51%, Cu 36%"}, {"frequency_cm-1": 91, "symmetry": "B3u (∥ a)", "relative_intensity": 100, "raman_active": false, "kinetic_energy": "Cl 64%, Cs 36%"}, {"frequency_cm-1": 92, "symmetry": "B2u (∥ b)", "relative_intensity": 11, "raman_active": false, "kinetic_energy": "Cl 74%, Cu 26%"}, {"frequency_cm-1": 101, "symmetry": "B1u (∥ c)", "relative_intensity": 86, "raman_active": false, "kinetic_energy": "Cl 77%, Cu 17%", "motion": "stretches Cu–Cl"}, {"frequency_cm-1": 101, "symmetry": "Ag", "relative_intensity": null, "raman_active": true, "kinetic_energy": "Cl 93%"}, {"frequency_cm-1": 158, "symmetry": "B2u (∥ b)", "relative_intensity": 63, "raman_active": false, "kinetic_energy": "Cl 70%, Cu 30%", "motion": "stretches Cu–Cl"}, {"frequency_cm-1": 176, "symmetry": "B3g", "relative_intensity": null, "raman_active": true, "kinetic_energy": "Cl 89%", "motion": "stretches Cu–Cl"}, {"frequency_cm-1": 181, "symmetry": "B1g", "relative_intensity": null, "raman_active": true, "kinetic_energy": "Cl 91%", "motion": "stretches Cu–Cl"}, {"frequency_cm-1": 181, "symmetry": "B3u (∥ a)", "relative_intensity": 80, "raman_active": false, "kinetic_energy": "Cl 81%, Cu 19%", "motion": "stretches Cu–Cl"}, {"frequency_cm-1": 197, "symmetry": "Ag", "relative_intensity": null, "raman_active": true, "kinetic_energy": "Cl 82%, Cu 18%", "motion": "stretches Cu–Cl"}, {"frequency_cm-1": 204, "symmetry": "B2g", "relative_intensity": null, "raman_active": true, "kinetic_energy": "Cl 68%, Cu 32%", "motion": "stretches Cu–Cl"}, {"frequency_cm-1": 206, "symmetry": "Au", "relative_intensity": null, "raman_active": false, "kinetic_energy": "Cl 94%"}, {"frequency_cm-1": 207, "symmetry": "B1u (∥ c)", "relative_intensity": 55, "raman_active": false, "kinetic_energy": "Cl 70%, Cu 30%", "motion": "stretches Cu–Cl"}, {"frequency_cm-1": 215, "symmetry": "B3g", "relative_intensity": null, "raman_active": true, "kinetic_energy": "Cl 97%"}, {"frequency_cm-1": 263, "symmetry": "Ag", "relative_intensity": null, "raman_active": true, "kinetic_energy": "Cl 95%", "motion": "stretches Cu–Cl"}, {"frequency_cm-1": 265, "symmetry": "B3u (∥ a)", "relative_intensity": 20, "raman_active": false, "kinetic_energy": "Cl 98%", "motion": "stretches Cu–Cl"}, {"frequency_cm-1": 282, "symmetry": "B1g", "relative_intensity": null, "raman_active": true, "kinetic_energy": "Cl 68%, Cu 32%", "motion": "stretches Cu–Cl"}, {"frequency_cm-1": 284, "symmetry": "B2u (∥ b)", "relative_intensity": 35, "raman_active": false, "kinetic_energy": "Cl 70%, Cu 30%", "motion": "stretches Cu–Cl"}]}}, "structure": {"cell": {"a": 9.677, "b": 11.539, "c": 5.308}, "sites": [["Cs", "4c", 0, 0.1798, 0.25], ["Cu", "8e", 0.3352, 0, 0], ["Cl", "4c", 0, 0.6112, 0.25], ["Cl", "8g", 0.2177, 0.8745, 0.25]], "relaxed_in": "r²SCAN+rVV10", "starting_structure": "a measured one from the Crystallography Open Database"}, "ground_state": {"method": "r²SCAN+rVV10", "program": "dft", "energy_above_hull_meV_per_atom": 32, "magnetic_order": "none"}, "notes_on_the_results": {"notes": ["The second strongest line, at 101 cm⁻¹, is 86% as strong as the strongest, so a small error could make them change places. No line or strength counts as a value, since the structure is unstable.", "The Born charges, as means over directions and each element's atoms, are 1.41 for Cs, 0.85 for Cu and −1.04 for Cl.", "An imaginary frequency means that in r²SCAN+rVV10 the crystal would distort along that vibration. Moving the atoms along the vibration at 32i cm⁻¹ would lower the space group to Cmc2_1.", "The remaining notes are on the crystal's structure and ground state.", "Its volume ends 6% smaller than in the measured structure from which it began, which is beyond the usual error.", "The crystal lies 32 meV per atom above another structure of this formula, one built by analogy with a form of CsCu₂BrCl₂, in space group P-1."]}, "run_times": {"this_property": ["r²SCAN+rVV10 finite-difference Γ-point phonons with their ground state (12 atoms, 54 k-points): 38 s on 16 vCPUs (AMD EPYC).", "r²SCAN DFPT permittivity and Born charges with their ground state (12 atoms, 54 k-points, further k-points of its own for the field's response): 14 s on 16 vCPUs (AMD EPYC).", "Together these used 14 vCPU-minutes."]}}